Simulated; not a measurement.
{"formula": "CaRh2PdB", "space_group": "P4/mmm", "property": "optical response and colour of a metal", "method": {"name": "r²SCAN", "program": "dft", "known_error": "In our tests on 21 metals, its reflectance near 633 nm missed the measured one by 4 percentage points in the median, but by 19 to 28 in copper, TiN and AuAl₂, and in an earlier test by 38 in VN."}, "notes": ["The spectrum is that of independent particles, without local fields or spin–orbit coupling. The free electrons' damping isn't calculated, but taken as 0.1 eV. The transitions between bands are smeared by 0.1 eV, and their lifetimes, which would smooth peaks and dips, are left out.", "A reflectance is a flat surface's at normal incidence, and the colour is that of its mirror reflection in daylight. They and ε are means over polarisations. The film is free-standing and has that mean ε, and the sunlight is AM1.5G. The sphere is far smaller than the wavelength, and a value for a range is a mean over photon energy.", "These are the figures of the magnetic order that is given, and can change much with that order. The plasma energy and colour can be far off if the moments are false.", "The lowest plasmon is taken as the first energy at which ε₁ rises through zero with an ε₂ under 2, or under 5 if that zero is sharp. The strongest peak of energy loss can lie far higher. Over 8 eV ε₁ often grazes zero, so the plasmon can be many eV wide, and another zero could have counted. Its energy hasn't been tested against measurement."], "caution": "The crystal's structure or ground state is in some doubt; see the notes after the results.", "values": {"unscreened_plasma_energy_of_free_electrons_eV": 3.78, "least_unscreened_plasma_energy_over_polarisations_eV": 3.61, "polarisation_of_plasmon_and_onset": "none, as they are those of the mean ε", "lowest_plasmon_eV": 13.53, "interband_onset_eV": null, "reflectance_percent": {"450 nm": 61, "550 nm": 56, "633 nm": 56, "650 nm": 56}, "permittivity_at_633_nm": {"ε1": 2.0, "ε2": 26}, "interband_ε2": {"0.5 eV": 22, "0.75 eV": 16, "1 eV": 15, "1.25 eV": 22, "1.5 eV": 30, "2 eV": 25, "3 eV": 11, "5 eV": 4.8}, "colour_CIELAB": {"L*": 80, "a*": 1, "b*": -3, "C*": 3}, "sunlight_absorbed_by_an_opaque_piece_percent": 44, "daylight_through_a_10_nm_film_percent": 19, "width_of_hyperbolic_range_eV": 0.0, "absorption_of_a_small_sphere_in_water_um2_per_um3": {"400 to 700 nm": 14, "700 to 1350 nm": 4.2}, "mean_interband_ε2_from_800_to_2500_nm": 20}, "structure": {"cell": {"a": 4.177, "c": 4.245}, "sites": [["Ca", "1a", 0, 0, 0], ["Rh", "2e", 0, 0.5, 0.5], ["Pd", "1c", 0.5, 0.5, 0], ["B", "1d", 0.5, 0.5, 0.5]], "relaxed_in": "r²SCAN", "starting_structure": "a calculated one from the Alexandria database"}, "ground_state": {"method": "r²SCAN", "program": "dft", "energy_above_hull_meV_per_atom": 98, "magnetic_order": "ferromagnetic", "kind_of_order_is_decided_in_this_method": false}, "notes_on_the_results": {"notes": ["The free electrons' plasma energy is 3.78 eV (3.9 across c and 3.6 along c). The mean ε₁ first rises through zero at 0.82 eV, but with an ε₂ of 17 that is too damped to count as a plasmon. The lowest zero that is sharp, or has little loss, is the plasmon at 13.53 eV.", "Up to 8 eV, the mean ε₂ of the transitions between bands has a local peak of 30 at 1.6 eV. It is already over 1 at 0.3 eV, the lowest energy that is looked at, so no onset is given. A clear window, in which it stays under 1 just above the plasmon, is looked for only where the plasmon lies under 5 eV.", "At 633 nm, by axis, ε is 5.0 + 24i across c and −3.8 + 30i along c. Depending on the polarisation, it reflects 53% across c and 62% along c, a contrast of 9 points.", "The absorption of a small sphere of it in water has no strong, clear peak between 0.5 and 5 eV, but rises to 64 μm² per μm³ by 5 eV. The sphere's plasmon needs ε₁ near −3.5 and a small ε₂.", "From 4.16 eV to 4.88 eV, ε₁ is negative for one polarisation and positive for another, and that is the widest of several such stretches. But to count as hyperbolic it has to be larger in size than ε₂ in both, and no such range is 0.05 eV wide. Within that stretch it comes nearest at 4.42 eV, where ε is −1.0 + 5.3i across c and 0.93 + 4.9i along c.", "The remaining notes are on the crystal's structure and ground state.", "The magnetic order is undecided, since the lowest states are too close to rank with confidence. DFT often gives a metal weak moments that the real one lacks, so this one's may not be real."]}, "run_times": {"this_property": ["r²SCAN single point with independent-particle optics (5 atoms, 1,152 k-points, 288-point k-mesh for the optics, 78 bands, k·p interpolation between the k-points, spin-polarised): 1.9 min on 4 vCPUs (Intel Xeon)."]}}